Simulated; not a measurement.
{"formula": "CuN3", "space_group": "I4_1/amd", "property": "relaxed structure and ground state", "method": {"name": "PBE", "program": "dft", "in_general": "The crystal is relaxed with density functional theory in a plane-wave PAW code, using PBE, a GGA functional, with spin. DFT starts from a learned potential's guess (PET-MAD or PET-OMat) where that lies near the starting structure, and from the starting structure too where the guess goes far. A few collinear magnetic orders are tried wherever a moment survives, and the relaxation keeps the starting symmetry unless such an order lowers it. All this is at 0 K, for perfectly ordered crystals, without zero-point energy, spin–orbit coupling, a Hubbard U or long-range dispersion forces."}, "values": {"volume_Å3_per_atom": 19.3, "density_g_per_cm3": 2.27, "formation_energy_eV_per_atom": 0.595, "band_gap_eV": 2.07, "least_direct_gap_eV": 2.07, "magnetic_order": "none"}, "structure": {"origin_choice": 2, "cell": {"a": 10.303, "c": 5.819}, "sites": [["Cu", "8c", 0, 0, 0], ["N", "8d", 0, 0, 0.5], ["N", "16h", 0, 0.0307, 0.6944]], "relaxed_in": "PBE", "starting_structure": "a measured one from the Crystallography Open Database", "before_relaxation": {"space_group": "I4_1/a", "origin_choice": 2, "cell": {"a": 8.653, "c": 5.594}, "sites": [["Cu", "8c", 0, 0, 0], ["N", "8d", 0, 0, 0.5], ["N", "16f", 0.077, 0.077, 0.375]]}}, "measured": ["The calculation began from the structure of COD 2310148 (Wilsdorf, Acta Crystallographica, 1948, doi:10.1107/S0365110X48000314)."], "notes_on_the_results": {"notes": ["Relaxed CuN₃: space group I4_1/amd, 16 atoms in the primitive cell, 19.30 Å³ per atom, 2.27 g/cm³", "The crystal began in space group I4_1/a with 16 atoms in the primitive cell, and ended within 0.03 Å of this higher symmetry.", "Neighbours: Cu has 2 N at 1.81 Å (180° apart). N1 has 2 N at 1.17 Å (180° apart). N2 has 1 N at 1.17 Å and 1 Cu at 1.81 Å (N–N–Cu 154°). The shortest Cu–Cu distance is 3.92 Å.", "The strongest bonds, judged by their lengths, form chains, and the shortest contact between those is Cu–N at 3.44 Å.", "DFT ends in this structure both from the starting structure and from a learned potential's guess.", "Formation energy: 0.595 eV per atom, from fcc Cu (space group Fm-3m) and N₂ molecules.", "Magnetism: no moments survive from a start with parallel spins.", "Band gap (PBE): 2.07 eV, direct, at Γ."]}, "run_times": {"this_calculation": ["The learned potential PET-MAD, first guess at the structure, which DFT may not use (16 atoms): 13 s on 4 vCPUs (Intel Xeon).", "PBE single point, 2 runs (16 atoms, 45 k-points, spin-polarised): 5 to 6 s each on 4 vCPUs (AMD EPYC).", "PBE relaxation, unconverged (16 atoms, 45 k-points, 30 steps): 2.3 min on 4 vCPUs (Intel Xeon).", "PBE relaxation, 3 runs (16 atoms): from 9 s (32 k-points, 2 steps) to 73 s (32 k-points, 17 steps) on 4 vCPUs, summing to 96 s.", "PBE relaxation (16 atoms, 160 k-points, 2 steps): 5 s on 16 vCPUs (AMD EPYC).", "PBE single point with band energies, 2 runs (16 atoms, 32 k-points): 3 s (bands at 3 k-points) and 8 s (bands at 37 k-points) on 4 vCPUs (AMD EPYC).", "Together these used 19 vCPU-minutes."]}}